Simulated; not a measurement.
{"formula": "Sc3Ru3Ge2P", "space_group": "P-62m", "property": "phonon-limited electrical resistivity", "method": {"name": "An attempt at harmonic phonons and their coupling to the electrons by linear response in r²SCAN, without spin–orbit coupling, and then at the Boltzmann equation, whose result our own script scales to the converged plasma energy", "program": "dft", "known_error": "In our tests, several metals that have been made had an imaginary phonon in PBEsol, and of the 48 that didn't, three had one in r²SCAN."}, "notes": ["The DFT code relaxed the crystal again in r²SCAN, where its volume is the same. Linear response gave its harmonic phonons and their coupling to the electrons, on a mesh that stands for a supercell 17 Å wide. The electrons' smearing of 0.4 eV, with which the phonons were calculated, can hide a weak charge-density wave. For the sums over the Fermi surface, the phonons and their coupling were interpolated onto a much denser mesh."], "caution": "Some of these results are doubtful; see the notes after them.", "values": {"resistivity_300K_microohm_cm": null}, "structure": {"cell": {"a": 6.858, "c": 3.465}, "sites": [["Sc", "3f", 0.3975, 0, 0], ["Ru", "3g", 0.7614, 0, 0.5], ["Ge", "2d", "1/3", "2/3", 0.5], ["P", "1a", 0, 0, 0]], "relaxed_in": "r²SCAN", "starting_structure": "a calculated one from the Open Quantum Materials Database"}, "ground_state": {"method": "r²SCAN", "program": "dft", "energy_above_hull_meV_per_atom": 13, "magnetic_order": "none"}, "notes_on_the_results": {"notes": ["No value is given. Its phonons are real at the calculated wavevectors but come out imaginary between them, as they do in a crystal that is nearly unstable, or on a mesh that is too coarse. There were 2 runs, in which the phonons' mesh, the k-points and the Fermi surface's mesh stood for supercells of the following widths. At 14, 27 and 82 Å, a calculated phonon was imaginary, at 1.1i meV. At 17, 35 and 104 Å, some phonons came out imaginary between the calculated wavevectors, and λ was 0.62. No larger mesh was tried, by our limits on a calculation's memory and time.", "The run's numbers follow all the same. They may be far off.", "By the Boltzmann equation, phonons give a perfect crystal 55.0 μΩ cm at 300 K, as the inverse of its mean conductivity. It is 782 in the plane of a and b, and 19.2 along c.", "Carriers, in r²SCAN: a plasma energy of 4.02 eV, 0.38 states per eV per atom at the Fermi level, and a root mean square speed of 0.51 × 10⁶ m/s. The plasma energy is a root mean square over directions. It is 0.976 in the plane of a and b, and 6.83 along c.", "Scattering: λ = 0.62, and λ_tr = 0.85 with each collision counted by how much it turns the current. Half of λ_tr comes from phonons under 11.3 meV. The lifetime, by Drude's formula, is 5.49 fs.", "In μΩ cm, the resistivity is 1207 λ_tr over the square of the plasma energy in eV, times 0.96 for how fully 300 K excites the phonons, and times 0.90 for the rest: the current favours the states that scatter least, and the bands change within kT of the Fermi level. With only the temperature and the phonons' excitation changed, as in Ziman's formula, it rises by 0.357% per K at 300 K, and falls to 9.87 μΩ cm at 77 K, where that formula errs high. Half of the resistivity at 77 K comes from phonons under 10.2 meV.", "The mean free path, weighted by the current, is 3.07 nm. A square wire 8 nm wide along c, the best of three directions at right angles, would have 20.7 μΩ cm, if its walls scatter every electron diffusely. Wires in other directions may differ: in our two tests on cubic metals, they gave up to 7% more in NiAl, and about twice as much in ReO₃.", "By Drude's formula, the resistivity is scaled from the plasma energy on the Fermi surface's mesh to the converged one. The mean free path isn't scaled, and its change with the mesh isn't given. With an eighth of the points on the mesh for the Fermi surface, the resistivity comes out 3% lower, and changes by up to 3% along single directions, and the wire's differs by 2%. The full mesh's density of states is within 3% of the converged one. These numbers are from the run at 17, 35 and 104 Å. The usual correction of the interpolated phonons, from a finer mesh of k-points, couldn't be had, so they are interpolated plainly, which can put λ a fifth or more off."]}, "run_times": {"this_property": ["r²SCAN single point, 2 runs (9 atoms): 12 s (112 k-points) and 18 s (686 k-points) on 4 vCPUs (Intel Xeon).", "r²SCAN relaxation (9 atoms, 396 k-points, 3 steps): 34 s on 4 vCPUs (Intel Xeon).", "r²SCAN DFPT electron–phonon coupling with its ground state, Boltzmann resistivity and Eliashberg equations, completed despite an imaginary phonon (9 atoms, 128 k-points, 16-point q-mesh, 3,456-point fine k- and q-mesh): 6.1 min on 60 vCPUs (Intel Xeon).", "r²SCAN DFPT electron–phonon coupling with its ground state, Boltzmann resistivity and Eliashberg equations (9 atoms, 360 k-points, 45-point q-mesh, 9,720-point fine k- and q-mesh): 22 min on 60 vCPUs (Intel Xeon).", "Together these used 29 vCPU-hours."]}}